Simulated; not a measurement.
{"case": "Ga in place of Ge or Si at the interface of Si₀.₇₅Ge₀.₂₅ on Si(110)", "method": "The results below are calculated by density functional theory, and not measured. Each follows the name of its functional. The learned potential PET-MAD relaxed 240 starting structures. From its lowest and displacements of the best, r²SCAN in our DFT code (PAW, 500 eV, Gaussian smearing of 0.1 eV) relaxed 28 to 0.02 eV/Å on a shifted 3×3 k-mesh, and gave the listed sites' values on 7×7. The cell keeps the clean superlattice's size. HSE06, also in our DFT code, ran on the whole cell at r²SCAN's structures. Its value is its difference from r²SCAN on 3×3, added to r²SCAN's. Taking that on 2×2 instead moves the energies and shifts that are given by up to 0.01 eV. Band edges are the bulk crystal's in the same functional, placed in the cell by the potential at its atoms. For the lower density, only each region's lowest site, and any undistorted rival of a distorted one, were relaxed again by r²SCAN in a wider cell, with spin where they had it and values on 3×4. The meshes leave a change of under about 0.03 eV between the densities unresolved. A site has spin only where a moment is given. Nothing has spin–orbit coupling.", "check_against_measurements": "Eight partition energies, of B, P and As between Si or Ge and SiGe and of Be and Zn at junctions on GaAs and InP, were compared with values worked out from measured concentrations, after scaling to the measured alloy where that differed. r²SCAN had the preferred side right in all eight and missed them by 0.05 eV (root mean square), and HSE06 by 0.07 eV, against 0.12 eV for guessing no preference. Arsenic was tested only against Ge, and the values on Si are means over two ordered alloys, of which that with 25% Ge gave P no preference. No measurement tested the segregation energies to the interface itself, the shifts, the offsets, any interstitial, any other dopant or host, or any other sort of junction.", "numerical_checks": "In 13 cases at such junctions, r²SCAN single points in VASP came within 0.02 eV of our DFT code's for one segregation energy each and any shift, and a finer k-mesh moved those by up to 0.02 eV. A longer search found no lower site for that energy. In eight more, with Li, Na, Cu, Br, Tl, Pb, Sc and Cd, r²SCAN in VASP came within 0.03 eV.", "limits": "This is one ordered interface at 0 K, with one dopant atom in each cell. It has no steps, dislocations, vacancies, clusters or second phases, which can dominate a real sample, and nothing tests whether so much of the dopant would dissolve.", "interface": "Calculated figures here are r²SCAN's, unless another method is named. The cell is a coherent (110) superlattice of 27 Å of Si and 27 Å of Si₀.₇₅Ge₀.₂₅, in the diamond structure, at r²SCAN's lattice constant of Si (a = 5.444 Å). The Si₀.₇₅Ge₀.₂₅ is compressed by 0.9% in the plane. The Si₀.₇₅Ge₀.₂₅ is an ordered stand-in for the random alloy, in which every atom has one Ge and three Si neighbours. The atoms and the period were relaxed in r²SCAN from the ideal lattice's sites. No intermixed or stepped interface was tried, and there are no dislocations.", "definitions": "The segregation energy is that of the cell with Ga on the lowest site found at the interface, less that with it on the lowest found in one side's interior, both in place of Ge or Si. It is negative where the dopant prefers the interface, which reaches from about 5.0 Å under the boundary to 3.9 Å over it. The boundary is the height at which Si, below, meets Si₀.₇₅Ge₀.₂₅. The energies in sites count from that lowest site at the interface. Every cell is neutral and has one dopant, so in an interior too the dopants form a sheet. Its carriers can pass to the other side, 1 to 2 nm away, so that reference isn't a bulk crystal's at a set Fermi level. The shift is the rise that the dopant gives to the bands of Si₀.₇₅Ge₀.₂₅ against those of Si, from the electrostatic potential at each side's deep atoms, followed along its slope to the boundary. Only one of the cell's two interfaces is doped. An offset is the edge of Si₀.₇₅Ge₀.₂₅ less that of Si. Ga was also tried as an interstitial, with DFT only where the potential put that near the lowest. Sites that replace different atoms are compared at the chemical potentials that the crystals Si and Si₃Ge set.", "warnings": ["The alloy is one ordered arrangement. In r²SCAN two such alloys on Si departed from a steady trend with Ge by about 0.1 eV in the conduction offset and 0.06 eV in donors' energies, so smaller values needn't have a random alloy's sign."], "dopant_density_in_1e14_per_cm2": 1.19, "segregation_energy_eV": {"from the interior of Si": {"r2SCAN": -0.13, "HSE06": -0.15}, "from the interior of Si₀.₇₅Ge₀.₂₅": {"r2SCAN": 0.01, "HSE06": 0.01}}, "band_offset_shift_eV": {"r2SCAN": null, "HSE06": null}, "lowest_site_at_the_interface": {"relaxed_in": "r2SCAN", "place": "the second atomic layer of Si₀.₇₅Ge₀.₂₅", "sort": "in place of Si", "height_over_the_boundary_A": 2.9, "neighbours": "3 Si at 2.38 to 2.39 Å and 1 Ge at 2.41 Å", "replaces_atom": 121}, "partition_energy_eV": {"inside Si₀.₇₅Ge₀.₂₅ less inside Si": {"r2SCAN": -0.14, "HSE06": -0.16}}, "band_offsets_eV": {"r2SCAN": {"clean": {"valence": 0.18, "conduction": -0.09}}, "HSE06": {"clean": {"valence": 0.2, "conduction": -0.09}}}, "at_a_lower_density_in_r2SCAN": {"dopant_density_in_1e14_per_cm2": 0.6, "segregation_energy_eV": {"from the interior of Si": -0.12, "from the interior of Si₀.₇₅Ge₀.₂₅": 0.01}, "band_offset_shift_eV": null, "neighbours_at_the_interface": "3 Si at 2.37 to 2.38 Å and 1 Ge at 2.41 Å"}, "sites": [{"relaxed_in": "r2SCAN", "place": "the interior of Si", "sort": "in place of Si", "height_over_the_boundary_A": -14.4, "neighbours": "4 Si at 2.38 to 2.39 Å", "replaces_atom": 49, "counts_as_the_interface": false, "energy_eV": {"r2SCAN": 0.13, "HSE06": 0.15}}, {"relaxed_in": "r2SCAN", "place": "the fifth atomic layer of Si", "sort": "in place of Si", "height_over_the_boundary_A": -8.7, "neighbours": "4 Si at 2.38 to 2.39 Å", "replaces_atom": 73, "counts_as_the_interface": false, "energy_eV": {"r2SCAN": 0.12}}, {"relaxed_in": "r2SCAN", "place": "the third atomic layer of Si", "sort": "in place of Si", "height_over_the_boundary_A": -4.8, "neighbours": "4 Si at 2.39 Å", "replaces_atom": 91, "counts_as_the_interface": true, "energy_eV": {"r2SCAN": 0.11}, "band_offset_shift_eV": {"r2SCAN": null}}, {"relaxed_in": "r2SCAN", "place": "the first atomic layer of Si", "sort": "in place of Si", "height_over_the_boundary_A": -1.0, "neighbours": "3 Si at 2.38 to 2.39 Å and 1 Ge at 2.41 Å", "replaces_atom": 105, "counts_as_the_interface": true, "energy_eV": {"r2SCAN": 0.04}, "band_offset_shift_eV": {"r2SCAN": null}}, {"relaxed_in": "r2SCAN", "place": "the first atomic layer of Si₀.₇₅Ge₀.₂₅", "sort": "in place of Si", "height_over_the_boundary_A": 1.0, "neighbours": "3 Si at 2.38 to 2.39 Å and 1 Ge at 2.43 Å", "replaces_atom": 115, "counts_as_the_interface": true, "energy_eV": {"r2SCAN": 0.02, "HSE06": 0.02}, "band_offset_shift_eV": {"r2SCAN": null, "HSE06": null}}, {"relaxed_in": "r2SCAN", "place": "the second atomic layer of Si₀.₇₅Ge₀.₂₅", "sort": "in place of Si", "height_over_the_boundary_A": 2.9, "neighbours": "3 Si at 2.38 to 2.39 Å and 1 Ge at 2.41 Å", "replaces_atom": 121, "counts_as_the_interface": true, "energy_eV": {"r2SCAN": 0.0, "HSE06": 0.0}, "band_offset_shift_eV": {"r2SCAN": null, "HSE06": null}}, {"relaxed_in": "r2SCAN", "place": "the second atomic layer of Si₀.₇₅Ge₀.₂₅", "sort": "in place of Ge", "height_over_the_boundary_A": 2.9, "neighbours": "3 Si at 2.38 to 2.39 Å and 1 Ge at 2.41 Å", "replaces_atom": 125, "counts_as_the_interface": true, "energy_eV": {"r2SCAN": 0.02}, "band_offset_shift_eV": {"r2SCAN": null}}, {"relaxed_in": "r2SCAN", "place": "the interior of Si₀.₇₅Ge₀.₂₅", "sort": "in place of Ge", "height_over_the_boundary_A": 12.6, "neighbours": "3 Si at 2.38 Å and 1 Ge at 2.41 Å", "replaces_atom": 167, "counts_as_the_interface": false, "energy_eV": {"r2SCAN": 0.01}}, {"relaxed_in": "r2SCAN", "place": "the interior of Si₀.₇₅Ge₀.₂₅", "sort": "in place of Si", "height_over_the_boundary_A": 12.7, "neighbours": "3 Si at 2.38 Å and 1 Ge at 2.41 Å", "replaces_atom": 161, "counts_as_the_interface": false, "energy_eV": {"r2SCAN": -0.01, "HSE06": -0.01}}], "change_in_an_electrons_potential_energy": {"about": "In r²SCAN, with the dopant on that lowest site: the median over the other atoms in slices of 4 Å, against the deep atoms of Si.", "height_over_the_boundary_A": [-25, -21, -17, -13, -10, -6, -2, 2, 6, 10, 14, 18, 21, 25], "eV": [-0.05, -0.04, -0.02, 0.0, 0.02, 0.06, 0.11, 0.14, 0.1, 0.02, -0.03, -0.06, -0.06, -0.06]}, "why_null": ["For r²SCAN's shift, HSE06's shift, the lower density's shift and a shift in sites: the doped cell has a partly filled band or bent bands, so that the shift depends on where it's read."], "structures": {"about": "Cartesian positions in Å, both relaxed in r²SCAN. The doped one has the lowest site at the interface, and began from PET-MAD's relaxed structure. Atoms count from 1.", "cell": [[9.4299, 0.0, 0.0], [3.1433, 8.8906, 0.0], [0.0, 0.0, 54.2579]], "boundary_z": 26.69, "clean": ["Si -0.015 0.019 0.723", "Si 6.272 4.464 0.723", "Si 7.082 6.674 0.694", "Si 0.796 2.229 0.694", "Si 7.061 -0.008 0.693", "Si 3.918 4.437 0.693", "Si 3.150 2.212 0.707", "Si 9.436 6.657 0.707", "Si 3.925 7.783 2.631", "Si 7.069 3.338 2.630", "Si 6.284 7.782 2.619", "Si 9.428 3.337 2.619", "Si 6.284 1.113 2.619", "Si 3.141 5.558 2.619", "Si 3.930 1.110 2.634", "Si 10.217 5.555 2.634", "Si 3.139 2.227 4.552", "Si 9.427 6.672 4.551", "Si 7.069 6.668 4.545", "Si 0.782 2.223 4.546", "Si 7.073 0.002 4.546", "Si 3.929 4.448 4.546", "Si 0.000 0.000 4.557", "Si 6.286 4.445 4.557", "Si 3.926 1.113 6.475", "Si 10.213 5.559 6.475", "Si 6.285 7.780 6.472", "Si 9.428 3.336 6.473", "Si 3.928 7.780 6.479", "Si 7.071 3.335 6.480", "Si 6.285 1.113 6.472", "Si 3.141 5.558 6.472", "Si -0.002 0.001 8.402", "Si 6.284 4.447 8.402", "Si 7.071 6.669 8.398", "Si 0.784 2.224 8.399", "Si 7.070 0.001 8.398", "Si 3.926 4.446 8.398", "Si 3.141 2.224 8.400", "Si 9.428 6.669 8.401", "Si 3.927 7.781 10.326", "Si 7.070 3.336 10.326", "Si 6.285 7.781 10.324", "Si 9.428 3.336 10.324", "Si 6.285 1.113 10.324", "Si 3.142 5.558 10.324", "Si 3.928 1.112 10.325", "Si 10.214 5.558 10.325", "Si 3.141 2.223 12.250", "Si 9.428 6.669 12.249", "Si 7.070 6.669 12.249", "Si 0.784 2.224 12.249", "Si 7.070 0.001 12.249", "Si 3.927 4.446 12.249", "Si -0.002 0.001 12.250", "Si 6.284 4.446 12.251", "Si 3.927 1.113 14.175", "Si 10.214 5.558 14.175", "Si 6.285 7.781 14.175", "Si 9.428 3.335 14.175", "Si 3.928 7.780 14.174", "Si 7.071 3.335 14.174", "Si 6.285 1.112 14.175", "Si 3.142 5.558 14.175", "Si -0.001 0.001 16.098", "Si 6.285 4.446 16.099", "Si 7.071 6.669 16.100", "Si 0.784 2.223 16.100", "Si 7.071 0.001 16.101", "Si 3.927 4.447 16.100", "Si 3.142 2.224 16.099", "Si 9.428 6.669 16.100", "Si 3.928 7.780 18.023", "Si 7.071 3.335 18.023", "Si 6.285 7.780 18.025", "Si 9.429 3.335 18.026", "Si 6.285 1.112 18.026", "Si 3.142 5.557 18.027", "Si 3.927 1.113 18.024", "Si 10.214 5.557 18.024", "Si 3.142 2.222 19.949", "Si 9.429 6.668 19.949", "Si 7.071 6.670 19.952", "Si 0.785 2.224 19.952", "Si 7.071 0.000 19.952", "Si 3.929 4.445 19.952", "Si -0.001 0.002 19.945", "Si 6.285 4.447 19.945", "Si 3.930 1.110 21.873", "Si 10.217 5.555 21.873", "Si 6.284 7.779 21.879", "Si 9.427 3.334 21.879", "Si 3.926 7.782 21.868", "Si 7.070 3.336 21.867", "Si 6.287 1.113 21.878", "Si 3.144 5.558 21.877", "Si 0.000 -0.002 23.793", "Si 6.287 4.443 23.793", "Si 7.073 6.667 23.804", "Si 0.787 2.222 23.804", "Si 7.071 0.000 23.804", "Si 3.929 4.446 23.805", "Si 3.141 2.227 23.791", "Si 9.427 6.672 23.791", "Si 3.941 7.763 25.700", "Si 7.084 3.317 25.700", "Si 6.295 7.789 25.729", "Si 9.438 3.343 25.729", "Si 6.274 1.107 25.730", "Si 3.131 5.552 25.730", "Si 3.920 1.123 25.716", "Si 10.207 5.568 25.717", "Si 3.149 2.214 27.658", "Si 9.435 6.659 27.658", "Si 7.085 6.703 27.667", "Si 0.799 2.258 27.667", "Si 7.035 -0.001 27.667", "Si 3.892 4.444 27.667", "Ge -0.014 0.020 27.631", "Ge 6.273 4.465 27.631", "Si 3.937 1.100 29.586", "Si 10.224 5.545 29.586", "Si 6.313 7.774 29.617", "Si 9.456 3.328 29.617", "Ge 3.931 7.776 29.623", "Ge 7.075 3.331 29.623", "Si 6.283 1.084 29.617", "Si 3.139 5.530 29.617", "Si -0.003 0.005 31.581", "Si 6.283 4.451 31.580", "Si 7.046 6.670 31.565", "Si 0.760 2.225 31.566", "Si 7.080 0.026 31.566", "Si 3.936 4.472 31.566", "Ge 3.138 2.232 31.533", "Ge 9.424 6.676 31.532", "Si 3.937 7.769 33.492", "Si 7.080 3.324 33.492", "Si 6.283 7.753 33.515", "Si 9.427 3.308 33.515", "Si 6.313 1.106 33.515", "Si 3.169 5.551 33.515", "Ge 3.934 1.104 33.529", "Ge 10.220 5.550 33.529", "Si 3.139 2.230 35.480", "Si 9.425 6.675 35.481", "Si 7.078 6.693 35.465", "Si 0.792 2.247 35.465", "Si 7.047 0.003 35.465", "Si 3.904 4.448 35.465", "Ge -0.004 0.006 35.440", "Ge 6.283 4.451 35.440", "Si 3.936 1.102 37.393", "Si 10.223 5.547 37.392", "Si 6.312 7.774 37.415", "Si 9.456 3.329 37.414", "Ge 3.933 7.771 37.436", "Ge 7.078 3.326 37.435", "Si 6.283 1.085 37.415", "Si 3.140 5.530 37.415", "Si -0.006 0.008 39.385", "Si 6.281 4.453 39.384", "Si 7.047 6.672 39.365", "Si 0.760 2.227 39.365", "Si 7.077 0.024 39.365", "Si 3.934 4.470 39.365", "Ge 3.139 2.228 39.342", "Ge 9.425 6.673 39.341", "Si 3.935 7.770 41.296", "Si 7.079 3.325 41.295", "Si 6.282 7.753 41.316", "Si 9.426 3.308 41.316", "Si 6.312 1.106 41.315", "Si 3.169 5.552 41.315", "Ge 3.934 1.104 41.338", "Ge 10.220 5.550 41.338", "Si 3.136 2.231 43.287", "Si 9.423 6.676 43.287", "Si 7.076 6.692 43.266", "Si 0.789 2.247 43.266", "Si 7.046 0.004 43.266", "Si 3.903 4.450 43.265", "Ge -0.005 0.005 43.245", "Ge 6.281 4.450 43.244", "Si 3.934 1.103 45.199", "Si 10.221 5.549 45.199", "Si 6.313 7.775 45.215", "Si 9.456 3.330 45.215", "Ge 3.934 7.772 45.240", "Ge 7.077 3.327 45.240", "Si 6.281 1.086 45.216", "Si 3.138 5.531 45.215", "Si -0.008 0.010 47.188", "Si 6.279 4.455 47.188", "Si 7.047 6.672 47.166", "Si 0.760 2.227 47.166", "Si 7.076 0.025 47.165", "Si 3.932 4.470 47.165", "Ge 3.139 2.228 47.151", "Ge 9.426 6.673 47.151", "Si 3.932 7.773 49.100", "Si 7.076 3.328 49.100", "Si 6.279 7.753 49.114", "Si 9.423 3.308 49.114", "Si 6.313 1.108 49.114", "Si 3.170 5.553 49.114", "Ge 3.935 1.102 49.148", "Ge 10.222 5.549 49.149", "Si 3.134 2.234 51.095", "Si 9.420 6.680 51.095", "Si 7.074 6.695 51.063", "Si 0.788 2.250 51.063", "Si 7.045 0.005 51.064", "Si 3.902 4.451 51.064", "Ge -0.003 0.003 51.057", "Ge 6.283 4.449 51.057", "Si 3.921 1.121 53.023", "Si 10.208 5.566 53.023", "Si 6.323 7.781 53.014", "Si 9.467 3.336 53.014", "Ge 3.941 7.761 53.052", "Ge 7.085 3.316 53.051", "Si 6.271 1.078 53.013", "Si 3.128 5.523 53.013"], "doped": ["Si -0.010 0.020 0.698", "Si 6.276 4.465 0.698", "Si 7.086 6.675 0.669", "Si 0.799 2.230 0.669", "Si 7.066 -0.007 0.669", "Si 3.922 4.439 0.669", "Si 3.153 2.215 0.683", "Si 9.439 6.660 0.683", "Si 3.929 7.784 2.605", "Si 7.072 3.339 2.605", "Si 6.288 7.783 2.594", "Si 9.431 3.338 2.594", "Si 6.287 1.115 2.594", "Si 3.144 5.560 2.594", "Si 3.933 1.111 2.607", "Si 10.220 5.556 2.607", "Si 3.143 2.228 4.524", "Si 9.430 6.673 4.525", "Si 7.073 6.670 4.520", "Si 0.786 2.224 4.519", "Si 7.076 0.004 4.520", "Si 3.932 4.449 4.520", "Si 0.003 0.001 4.530", "Si 6.289 4.447 4.530", "Si 3.931 1.114 6.447", "Si 10.217 5.560 6.447", "Si 6.288 7.782 6.445", "Si 9.432 3.337 6.445", "Si 3.932 7.781 6.452", "Si 7.075 3.336 6.452", "Si 6.288 1.114 6.445", "Si 3.145 5.560 6.445", "Si 0.001 0.003 8.374", "Si 6.288 4.449 8.374", "Si 7.075 6.671 8.370", "Si 0.788 2.225 8.370", "Si 7.074 0.002 8.370", "Si 3.931 4.447 8.370", "Si 3.145 2.225 8.371", "Si 9.432 6.670 8.372", "Si 3.931 7.782 10.296", "Si 7.075 3.336 10.296", "Si 6.289 7.782 10.295", "Si 9.432 3.337 10.295", "Si 6.288 1.114 10.295", "Si 3.145 5.559 10.295", "Si 3.931 1.113 10.295", "Si 10.218 5.559 10.296", "Si 3.145 2.225 12.218", "Si 9.432 6.670 12.220", "Si 7.075 6.670 12.219", "Si 0.788 2.225 12.219", "Si 7.075 0.002 12.219", "Si 3.931 4.447 12.219", "Si 0.002 0.003 12.220", "Si 6.288 4.448 12.220", "Si 3.932 1.113 14.141", "Si 10.218 5.558 14.144", "Si 6.289 7.781 14.144", "Si 9.432 3.336 14.143", "Si 3.932 7.781 14.143", "Si 7.075 3.336 14.143", "Si 6.289 1.113 14.144", "Si 3.145 5.559 14.143", "Si 0.002 0.002 16.066", "Si 6.289 4.447 16.066", "Si 7.075 6.669 16.068", "Si 0.788 2.224 16.068", "Si 7.075 0.001 16.068", "Si 3.931 4.447 16.068", "Si 3.145 2.225 16.064", "Si 9.432 6.670 16.068", "Si 3.932 7.780 17.989", "Si 7.075 3.335 17.989", "Si 6.289 7.781 17.993", "Si 9.432 3.336 17.992", "Si 6.289 1.113 17.993", "Si 3.145 5.559 17.993", "Si 3.932 1.112 17.986", "Si 10.218 5.558 17.992", "Si 3.146 2.224 19.908", "Si 9.432 6.670 19.916", "Si 7.075 6.668 19.919", "Si 0.789 2.224 19.917", "Si 7.076 0.001 19.919", "Si 3.932 4.446 19.917", "Si 0.002 0.002 19.911", "Si 6.288 4.447 19.911", "Si 3.934 1.109 21.827", "Si 10.220 5.555 21.838", "Si 6.288 7.779 21.845", "Si 9.430 3.335 21.842", "Si 3.931 7.782 21.834", "Si 7.073 3.336 21.834", "Si 6.290 1.113 21.845", "Si 3.146 5.560 21.842", "Si 0.005 0.005 23.757", "Si 6.285 4.446 23.757", "Si 7.079 6.667 23.772", "Si 0.791 2.226 23.768", "Si 7.076 -0.003 23.772", "Si 3.928 4.444 23.768", "Si 3.146 2.224 23.742", "Si 9.431 6.671 23.757", "Si 3.956 7.767 25.657", "Si 7.079 3.308 25.657", "Si 6.307 7.789 25.700", "Si 9.428 3.346 25.690", "Si 6.275 1.098 25.700", "Si 3.137 5.566 25.690", "Si 3.919 1.131 25.671", "Si 10.212 5.567 25.684", "Si 3.145 2.225 27.597", "Si 9.440 6.658 27.628", "Si 7.084 6.683 27.641", "Si 0.802 2.267 27.621", "Si 7.058 -0.003 27.641", "Si 3.886 4.448 27.621", "Ge 0.012 0.015 27.596", "Ge 6.273 4.442 27.596", "Ga 3.938 1.103 29.541", "Si 10.226 5.546 29.559", "Si 6.323 7.731 29.594", "Si 9.473 3.323 29.591", "Ge 3.943 7.766 29.598", "Ge 7.084 3.320 29.598", "Si 6.324 1.064 29.594", "Si 3.143 5.515 29.591", "Si 0.022 0.001 31.565", "Si 6.282 4.427 31.565", "Si 7.043 6.648 31.543", "Si 0.766 2.234 31.558", "Si 7.104 0.024 31.543", "Si 3.929 4.470 31.558", "Ge 3.141 2.230 31.517", "Ge 9.427 6.676 31.509", "Si 3.952 7.773 33.482", "Si 7.075 3.313 33.483", "Si 6.296 7.753 33.493", "Si 9.418 3.310 33.500", "Si 6.312 1.096 33.493", "Si 3.175 5.563 33.500", "Ge 3.930 1.115 33.513", "Ge 10.225 5.548 33.507", "Si 3.144 2.226 35.473", "Si 9.430 6.673 35.462", "Si 7.084 6.692 35.445", "Si 0.797 2.251 35.448", "Si 7.050 0.000 35.445", "Si 3.903 4.448 35.448", "Ge -0.002 0.013 35.423", "Ge 6.279 4.454 35.423", "Si 3.939 1.102 37.383", "Si 10.226 5.547 37.376", "Si 6.316 7.775 37.395", "Si 9.458 3.331 37.397", "Ge 3.938 7.773 37.416", "Ge 7.080 3.326 37.416", "Si 6.285 1.085 37.395", "Si 3.142 5.532 37.397", "Si -0.002 0.008 39.366", "Si 6.284 4.453 39.366", "Si 7.050 6.671 39.346", "Si 0.764 2.226 39.347", "Si 7.081 0.026 39.346", "Si 3.938 4.471 39.347", "Ge 3.141 2.230 39.329", "Ge 9.427 6.677 39.323", "Si 3.939 7.771 41.277", "Si 7.082 3.326 41.277", "Si 6.285 7.754 41.296", "Si 9.428 3.309 41.296", "Si 6.315 1.108 41.296", "Si 3.172 5.554 41.296", "Ge 3.938 1.104 41.322", "Ge 10.224 5.550 41.317", "Si 3.140 2.232 43.269", "Si 9.427 6.677 43.267", "Si 7.080 6.694 43.246", "Si 0.794 2.249 43.246", "Si 7.050 0.005 43.246", "Si 3.906 4.450 43.246", "Ge -0.002 0.008 43.225", "Ge 6.284 4.454 43.225", "Si 3.937 1.105 45.181", "Si 10.224 5.550 45.179", "Si 6.315 7.777 45.195", "Si 9.458 3.332 45.195", "Ge 3.937 7.773 45.219", "Ge 7.081 3.327 45.219", "Si 6.284 1.087 45.195", "Si 3.141 5.532 45.195", "Si -0.004 0.011 47.166", "Si 6.282 4.456 47.166", "Si 7.050 6.674 47.144", "Si 0.763 2.229 47.145", "Si 7.079 0.027 47.144", "Si 3.936 4.472 47.144", "Ge 3.141 2.231 47.131", "Ge 9.428 6.676 47.130", "Si 3.935 7.776 49.078", "Si 7.079 3.330 49.078", "Si 6.282 7.755 49.093", "Si 9.425 3.309 49.093", "Si 6.316 1.111 49.093", "Si 3.173 5.556 49.093", "Ge 3.938 1.104 49.126", "Ge 10.225 5.549 49.125", "Si 3.138 2.236 51.072", "Si 9.424 6.681 51.072", "Si 7.079 6.697 51.041", "Si 0.792 2.251 51.041", "Si 7.048 0.007 51.041", "Si 3.905 4.452 51.041", "Ge -0.001 0.006 51.034", "Ge 6.286 4.451 51.034", "Si 3.925 1.123 53.000", "Si 10.211 5.568 53.000", "Si 6.326 7.783 52.990", "Si 9.469 3.338 52.990", "Ge 3.945 7.762 53.027", "Ge 7.088 3.317 53.027", "Si 6.274 1.079 52.990", "Si 3.131 5.524 52.990"]}, "run_times": ["r²SCAN relaxation in our DFT code, 29 runs (224 atoms): 134 to 449 s each on 16 vCPUs (AMD EPYC).", "search of the dopant's sites with the learned potential PET-MAD (224 atoms): 967 s on 16 vCPUs (AMD EPYC).", "r²SCAN single point in our DFT code, 21 runs (2 to 224 atoms): 4 to 367 s each on 16 vCPUs (AMD EPYC, Intel Xeon).", "r²SCAN single point in our DFT code, 14 runs (224 to 448 atoms): 270 to 694 s each on 32 vCPUs (AMD EPYC).", "HSE06 single point in our DFT code, 5 runs (224 atoms): 177 to 514 s each on 60 vCPUs (AMD EPYC, Intel Xeon).", "HSE06 single point in our DFT code, 5 runs (224 atoms): 109 to 121 s each on 32 vCPUs (AMD EPYC).", "r²SCAN relaxation in our DFT code, 4 runs (448 atoms): 118 to 336 s each on 32 vCPUs (AMD EPYC).", "r²SCAN band edges of a bulk crystal in our DFT code, 4 runs (2 to 8 atoms): 4 to 16 s each on 16 vCPUs (AMD EPYC).", "HSE06 band edges of a bulk crystal in our DFT code, 2 runs (2 to 8 atoms): 6 to 18 s each on 16 vCPUs (AMD EPYC)."]}